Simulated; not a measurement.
{"formula": "SnGe3S4", "space_group": "Pm", "property": "relaxed structure and formation energy", "method": {"name": "r²SCAN+rVV10", "program": "dft", "known_error": "On layered crystals in our tests, it missed measured formation enthalpies by 0.08 eV per atom and volumes by 1.9% on average. Its competing phases and elements may have used one too. Put on one zero, their energies agreed within 0.13 meV per atom in nine of ten, but about one magnetic run in fifty ended in another state."}, "notes": ["A learned potential took the relaxation's first steps, and DFT finished it. No distortion of lower symmetry was looked for, except any that an order of spins or orbitals brings, so the crystal may be unstable against one.", "The values with spin–orbit coupling rest on a further run, with no atom moved. All the others leave it out.", "The hull is built from a list of measured and predicted phases of these elements, in the same method. Most of those were relaxed by a learned potential and then loosely by DFT, which in a few left the potential's cell as it was.", "A label such as Ge1 counts that element's sites, in the structure's order.", "The formation energy is relative to grey Sn, diamond Ge and orthorhombic S₈.", "Our list of phases has no other structure of this formula, so none was compared.", "The gap in r²SCAN+rVV10 is typically 20 to 30% too narrow, by our tests."], "structure": {"cell": {"a": 4.435, "b": 3.693, "c": 10.702, "beta": 90.09}, "sites": [["Sn", "1a", 0, 0, 0], ["Ge", "1a", 0.2444, 0, 0.5053], ["Ge", "1b", 0.5161, 0.5, 0.2643], ["Ge", "1b", 0.7485, 0.5, 0.7528], ["S", "1a", 0.3933, 0, 0.7275], ["S", "1a", 0.8722, 0, 0.2419], ["S", "1b", 0.4016, 0.5, 0.0423], ["S", "1b", 0.8897, 0.5, 0.5353]], "relaxed_in": "r²SCAN+rVV10", "before_relaxation": {"source": "a calculated one from the Open Quantum Materials Database", "space_group": "Pm", "cell": {"a": 4.376, "b": 3.769, "c": 10.876, "beta": 90.38}, "sites": [["Sn", "1a", 0, 0, 0], ["Ge", "1a", 0.25, 0, 0.5081], ["Ge", "1b", 0.5235, 0.5, 0.2603], ["Ge", "1b", 0.7547, 0.5, 0.752], ["S", "1a", 0.3899, 0, 0.7294], ["S", "1a", 0.8898, 0, 0.2411], ["S", "1b", 0.4161, 0.5, 0.0391], ["S", "1b", 0.8853, 0.5, 0.5351]]}}, "values": {"formation_energy_eV_per_atom": -0.331, "energy_above_hull_meV_per_atom": 27, "cohesive_energy_eV_per_atom": 3.83, "band_gap_eV": 1.23, "gap_is_direct": false, "least_direct_gap_eV": 1.39, "density_g_per_cm3": 4.4, "volume_Å3_per_atom": 21.91, "magnetic_order": "none", "formation_energy_with_spin_orbit_eV_per_atom": -0.327, "band_gap_with_spin_orbit_eV": 1.2, "least_direct_gap_with_spin_orbit_eV": 1.38, "dimensions_of_bonding": 2, "is_polar": true, "nearest_neighbours_Å": {"Ge–S": 2.41, "Sn–S": 2.6}, "neighbours": {"Sn": "5 S (2 at 2.60, 1 at 2.65 and 2 at 3.27 Å) [SnS₃ trigonal pyramid; 1 more S at 3.40 Å]", "Ge1, Ge2 and Ge3": "3 S at 2.41 to 2.47 Å [GeS₃ trigonal pyramid]", "S1 and S4": "3 Ge at 2.41 to 2.47 Å", "S2": "2 Ge at 2.44 Å and 1 Sn at 2.65 Å", "S3": "1 Ge at 2.43 Å and 4 Sn (2 at 2.60 and 2 at 3.27 Å)"}, "shortest_distances_of_other_pairs_Å": {"Ge–Ge": 3.39, "Sn–Ge": 3.41, "Sn–Sn": 3.69}, "lowest_mixture_of_other_formulas": [{"formula": "SnGeS3", "space_group": "P2_1/c", "share_of_atoms": 0.625, "formation_energy_eV_per_atom": -0.454, "structure_is_from": "the Materials Project"}, {"formula": "GeS2", "space_group": "I-42d", "share_of_atoms": 0.188, "formation_energy_eV_per_atom": -0.399, "structure_is_from": "the Materials Project"}, {"formula": "Ge", "share_of_atoms": 0.188}], "energy_above_that_mixture_meV_per_atom": 27}, "measured": ["Measured on Ge0.75Sn0.25S (Pnma): band gap 1.4 eV (nanostructure, diffuse reflectance).", "Measured on Ge0.75Sn0.25S (Pnma): smallest direct gap 1.43 eV (nanostructure, diffuse reflectance)."], "notes_on_the_results": {"notes": ["Through its 5 S, Sn shares edges with 4 Sn and 2 Ge, and corners with 4 Sn (Sn–S–Sn 159°) and 2 Ge. Through their 3 S, Ge1 and Ge3 each share corners with 6 Ge (Ge–S–Ge 98 to 107°). Through its 3 S, Ge2 shares edges with 2 Sn, and corners with 2 Sn and 2 Ge (Ge–S–Ge 98°).", "The strongest bonds, judged by their lengths, form layers, and the shortest contact between those is Ge–S at 3.26 Å.", "The relaxed crystal is itself among the listed phases, one from OQMD.", "No moments survive from a start with parallel spins.", "The band gap is indirect, from a point near k = (0.41, 0, −0.37) to a point near k = (0.1, 0.5, 0). The least direct gap lies at Γ. Here k is in the reciprocal axes of the conventional cell."]}, "run_times": {"relaxation_and_ground_state": ["The learned potential PET-MAD, first guess at the structure, which DFT may not use (8 atoms): 10 s on 4 vCPUs (AMD EPYC).", "r²SCAN+rVV10 single point, 2 runs (8 atoms): 7 s (40 k-points) and 14 s (60 k-points, spin-polarised) on 4 vCPUs (AMD EPYC).", "r²SCAN+rVV10 relaxation (8 atoms, 60 k-points, 10 steps): 28 s on 4 vCPUs (AMD EPYC).", "r²SCAN+rVV10 relaxation (8 atoms, 210 k-points, 7 steps): 18 s on 16 vCPUs (AMD EPYC).", "r²SCAN+rVV10 single point with band energies (8 atoms, 60 k-points, bands at 108 k-points): 7 s on 16 vCPUs (AMD EPYC).", "r²SCAN+rVV10 single point with band energies, 2 runs (8 atoms, 60 k-points): 9 s (bands at 20 k-points) and 19 s (bands at 41 k-points) on 4 vCPUs (AMD EPYC).", "r²SCAN+rVV10+SOC single point with band energies (8 atoms, 40 k-points, bands at 14 k-points): 9 s on 16 vCPUs (AMD EPYC).", "Together these used 15 vCPU-minutes."]}}